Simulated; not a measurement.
{"formula": "BaTiF6", "space_group": "R-3m", "property": "point defect", "of": {"defect": "O on F's site"}, "method": {"name": "HSE06 supercell at one k-point, with the atoms held where r²SCAN left them after a search in PBEsol, and corrected for its size", "program": "VASP 6.6.1, with our DFT code for the band gap and the permittivities, and pydefect 0.10.1 for the correction", "known_error": "Only two deep acceptors' levels were checked, which were 0.06 and 0.13 eV deeper than measured."}, "notes": ["Charges from +3 to −1 were calculated, in a supercell of 64 atoms whose images lie 9.8 Å apart. There, at one mean-value k-point, away from Γ, VASP relaxed 18 defect structures with PBEsol, and then, with r²SCAN, the best at each charge that the defect held. A relaxation stops, often at its first step in the second functional, once it is predicted to gain under 4 meV more in the first or 8 meV in the second, and that gain is counted. One that runs out of steps may have up to 50 meV left. The size correction (after Kumagai and Oba) uses a static permittivity of 9.7 to 12.2 by axis.", "Only the nearest neighbours are listed, so longer bonds may be left out.", "The remaining notes are on the crystal's structure and ground state.", "The gap of a halide in r²SCAN is typically 25 to 35% too narrow, by our tests."], "caution": "Some of these results are doubtful; see the notes after them.", "structure": {"cell": {"a": 7.408, "c": 7.224}, "sites": [["Ba", "3a", 0, 0, 0], ["Ti", "3b", 0, 0, 0.5], ["F", "18h", 0.1163, 0.8837, 0.6562]], "relaxed_in": "r²SCAN", "starting_structure": "a calculated one from the Materials Project"}, "values": {"host_band_gap_eV": 6.71, "stable_charges": [3, 2, 1, 0, -1], "transition_levels": [{"charges": "+3/+2", "above_valence_band_eV": 0.51, "below_conduction_band_eV": 6.2}, {"charges": "+2/+1", "above_valence_band_eV": 1.34, "below_conduction_band_eV": 5.37}, {"charges": "+1/0", "above_valence_band_eV": 2.03, "below_conduction_band_eV": 4.68}, {"charges": "0/-1", "above_valence_band_eV": 3.49, "below_conduction_band_eV": 3.22}]}, "ground_state": {"method": "r²SCAN", "program": "our DFT code", "energy_above_hull_meV_per_atom": 0, "magnetic_order": "none"}, "notes_on_the_results": {"notes": ["VASP then ran HSE06 on five of the defect's structures and on the perfect cell, with the atoms held. Those are the states that were stable in r²SCAN or might become so, and the hybrid hasn't tested any other charge. The valence-band top is the perfect cell's highest level, moved by r²SCAN's step from its k-point to the true top, and the gap of 6.7 eV is HSE06's by our DFT code.", "As the Fermi level rises through the gap, the defect's charge goes from +3 to +2, then +1, then 0, then −1. (+3/+2) lies 0.51 eV above the valence-band top and 6.20 eV below the conduction-band bottom. (+2/+1) lies 1.34 eV above the valence-band top and 5.37 eV below the conduction-band bottom. (+1/0) lies 2.03 eV above the valence-band top and 4.68 eV below the conduction-band bottom. (0/−1) lies 3.49 eV above the valence-band top and 3.22 eV below the conduction-band bottom.", "Counting from the valence-band top, the study from r²SCAN's energies, in the same gap, has (+3/+2) at 0.27 eV; (+2/+1) at 1.41 eV; (+1/0) at 1.84 eV; (0/−1) at 3.48 eV.", "At a charge of −1, it has 1 Ti at 1.71 Å, where F had 1 Ti at 1.87 Å. At a charge of 0, with one unpaired electron and 88% of the atoms' spin on one O, it has 1 Ti at 1.92 Å and 1 Ba at 2.78 Å, where F had 1 Ti at 1.87 Å and 1 Ba at 2.79 Å. At a charge of +1, it has 1 F at 1.48 Å and 1 Ti at 2.06 Å, where F had 1 Ti at 1.87 Å, and lies 0.5 Å off the site, and 2 F atoms have moved 0.7 to 0.9 Å towards the defect's site. At a charge of +2, with one unpaired electron and 79% of the atoms' spin on one O, it has 1 F at 1.39 Å, where F had 1 Ti at 1.87 Å (of which 1 Ti is now 2.25 Å away), and lies 0.7 Å off the site, and one F atom has moved 1.8 Å towards the defect's site. At a charge of +3, it has 2 F at 1.44 Å, where F had 1 Ti at 1.87 Å (of which 1 Ti is now 2.36 Å away), and lies 0.8 Å off the site, and 2 F atoms have moved 1.6 Å towards the defect's site.", "At a charge of +3, HSE06 leaves a force of 1.5 eV/Å, net of any in the perfect cell, on an atom, so that state might gain up to some tenths of an eV by relaxing.", "In the study in r²SCAN, the last hole at a charge of +3 and +2 is bound hardly more deeply, if at all, than one that traps itself in the perfect crystal, which gains 1.45 eV with its self-interaction avoided. So it may belong or pass to the host, and those charges may not be stable. HSE06 often makes so wide a gap too narrow, by a few tenths of an eV or, in the widest, by over 2 eV, so levels may lie further from one edge or both than is given, and one just inside the true gap may be missed."]}, "run_times": {"this_property": ["Our DFT code, r²SCAN single point (8 atoms, 100 k-points): 6 s on 4 vCPUs (AMD EPYC).", "Our DFT code, HSE06 single point with band energies (8 atoms, 54 k-points, bands at 1 k-point): 15 s on 16 vCPUs (AMD EPYC).", "Our DFT code, r²SCAN single point with band energies (8 atoms, 160 k-points, bands at 4 k-points): 6 s on 4 vCPUs (AMD EPYC).", "Our DFT code, r²SCAN DFPT Γ-point phonons, permittivity and Born charges with their ground state (8 atoms, 100 k-points, further k-points of its own for the field's response): 16 s on 16 vCPUs (AMD EPYC).", "pydefect, finite-size charge corrections, 23 runs: 2 to 3 s each on 4 vCPUs (AMD EPYC), summing to 54 s.", "Its runs, timed or not, include those on the perfect crystal, and the semilocal search for the defect's structures."]}}